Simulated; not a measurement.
{"formula": "BiPdSbO6", "space_group": "P312", "property": "elastic stiffness", "method": {"name": "r²SCAN, from the stresses under strains of about 1% with the atoms relaxed, at 0 K", "program": "dft", "known_error": "In our tests of r²SCAN on semiconductors and insulators without moments, the bulk modulus was typically 6% from the measured one (167 crystals), and the shear modulus 4%, mostly too high (57)."}, "notes": ["The constants are the independent ones, in Voigt's notation, with x along a and y in the plane of a and b.", "The first three moduli are a polycrystal's, as Hill's means of Reuss's and Voigt's bounds, and they give the sound speeds and the Debye temperature. The hydrostatic bulk modulus is a single crystal's, in the limit of zero pressure. The minimum conductivity is Cahill's estimate of what vibrations alone would carry in the same solid fully disordered, at high temperature, and isn't the crystal's.", "An elastically stable crystal can still have unstable vibrations.", "The values leave out spin–orbit coupling.", "The remaining notes are on the crystal's structure and ground state.", "In our tests on compounds of Rh, Ir, Pd, Pt or Au with oxygen or a halogen, the gap in r²SCAN was typically 30 to 50% narrower than HSE06's, which may itself be too wide.", "With spin–orbit coupling a gap in r²SCAN is usually too narrow, so it needn't be nearer the real one than the gap without."], "values": {"bulk_modulus_GPa": 151, "shear_modulus_GPa": 64.4, "young_modulus_GPa": 169, "poisson_ratio": 0.31, "elastically_stable": true, "elastic_constants_GPa": {"C11": 270, "C12": 135, "C13": 108, "C33": 170, "C44": 74.1, "C15": 17.1}, "density_g_per_cm3": 7.46, "hydrostatic_bulk_modulus_GPa": 145, "bulk_modulus_bounds_GPa": [145, 157], "shear_modulus_bounds_GPa": [61.8, 67.1], "universal_anisotropy_index": 0.5, "bulk_over_shear_modulus": 2.35, "young_moduli_along_x_y_z_GPa": [172, 172, 112], "linear_compressibilities_along_x_y_z_per_TPa": [1.36, 1.36, 4.16], "longitudinal_sound_speed_km_per_s": 5.64, "transverse_sound_speed_km_per_s": 2.94, "mean_sound_speed_km_per_s": 3.29, "debye_temperature_K": 414, "minimum_lattice_thermal_conductivity_W_per_m_K": 1.1}, "structure": {"cell": {"a": 5.238, "c": 4.995}, "sites": [["Bi", "1a", 0, 0, 0], ["Pd", "1d", "1/3", "2/3", 0.5], ["Sb", "1f", "2/3", "1/3", 0.5], ["O", "6l", -0.001, 0.364, 0.2809]], "relaxed_in": "r²SCAN", "starting_structure": "a calculated one, made by putting other elements into a structure from the Materials Project or the Crystallography Open Database and relaxing it with the learned potential PET-OMat"}, "ground_state": {"method": "r²SCAN", "program": "dft", "energy_above_hull_meV_per_atom": 0, "magnetic_order": "none"}, "run_times": {"this_property": ["r²SCAN relaxation in a fixed cell for the elastic constants, 4 runs (9 atoms, 150 k-points): from 14 s to 15 s (both of those: 5 steps) on 16 vCPUs (AMD EPYC), summing to 57 s.", "r²SCAN relaxation in a fixed cell for the elastic constants (9 atoms, 150 k-points, 1 step): 12 s on 4 vCPUs (AMD EPYC).", "Together these used 16 vCPU-minutes."]}}